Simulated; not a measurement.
{"formula": "HfTi3Zn2", "space_group": "P4/mmm", "property": "Bader charges", "method": {"name": "r²SCAN, with Bader's analysis of the density", "program": "our DFT code", "known_error": "In our tests on over 100 crystals, our DFT code's and VASP's mean charges of an element differed by 0.01 e in the median, and by about 0.3 e at most, in perchlorates, where our DFT code's match a calculation with all the electrons."}, "notes": ["Sites are numbered by element in the order of the structure's list, and are given only where an element's atoms differ by 0.05 e or more.", "A Bader charge is not an oxidation state: in a salt it's usually smaller, and in an alloy it also counts how the atoms share the space.", "Our own script averages the atoms' charges, and gives any maximum of the density on a bond between two like atoms of a non-metal or metalloid to those atoms.", "The values leave out spin–orbit coupling.", "The remaining notes are on the crystal's structure and ground state.", "r²SCAN can give a metal moments that are too large, or that the real one lacks, and can choose the wrong order."], "caution": "Some of these results are doubtful; see the notes after them.", "structure": {"cell": {"a": 3.002, "c": 11.269}, "sites": [["Hf", "1a", 0, 0, 0], ["Ti", "1d", 0.5, 0.5, 0.5], ["Ti", "2h", 0.5, 0.5, 0.1881], ["Zn", "2g", 0, 0, 0.3444]], "relaxed_in": "r²SCAN", "starting_structure": "a calculated one from the Alexandria database"}, "values": {"mean_charges_e": null}, "ground_state": {"method": "r²SCAN", "program": "our DFT code", "energy_above_hull_meV_per_atom": 53, "magnetic_order": "ferromagnetic", "kind_of_order_is_decided_in_this_method": false}, "notes_on_the_results": {"notes": ["A run for this analysis departs from the ground state's: a moment differs by 1.34 μB. So one of the two isn't converged, or they are in different states. For that reason its figures, which follow, don't count as the crystal's values.", "Bader charges, in e, as each element's mean: Hf −0.31, Ti +0.84 and Zn −1.11.", "Where an element's atoms differ, their charges by site are: Ti1 +1.08 and Ti2 +0.73.", "The atoms' regions have mean volumes, in Å³, of: Hf 22.3, Ti 13.4 and Zn 19.5.", "The remaining notes are on the crystal's structure and ground state.", "Another structure of this formula, one from OQMD in space group P4mm, lies 41 meV per atom below the crystal.", "The magnetic order is undecided, since the lowest states are too close to rank with confidence."]}, "run_times": {"this_property": ["Our DFT code, r²SCAN single point with Bader charges (6 atoms, 864 k-points, spin-polarised): 8.5 min on 4 vCPUs (Intel Xeon)."]}}